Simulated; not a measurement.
{"formula": "K3Tl3SnO8", "space_group": "R-3m", "property": "phonon spectrum", "method": {"name": "harmonic phonons by finite displacements in r²SCAN", "program": "The DFT code for the forces and phonopy 4.13 for the interpolation, with our own scripts for the force constants and sums", "known_error": "In our tests of r²SCAN on insulators without moments, the highest optical frequency at Γ, without any longitudinal shift, was typically 1.3% from the measured one (91 crystals) and the entropy at 298 K 1.2% (62), with nine in ten within about 6 and 4%, but one soft polar mode was 30% too low."}, "notes": ["The force constants are from frozen waves at 4 distinct wavevectors, on a superlattice that is at least 13 Å across.", "The LO–TO splitting is from Born charges and ε∞ found by perturbation theory with r²SCAN.", "The sums over the modes are given whether or not the crystal survives to each temperature, and leave out anharmonicity and thermal expansion.", "An instability between the calculated wavevectors could be missed, as could a weak one to a uniform strain.", "The Debye temperature is that of a Debye spectrum with the same mean frequency, and can lie far from the usual one, which rests on the sound waves.", "The dispersion's lines are in the reciprocal axes of the conventional cell, and run from Γ up to the wave that doubles the primitive cell. A point with * is interpolated, which is least sure for the lowest branches, and can make a real mode imaginary. At ζ = 0 the longitudinal modes have their shift for that direction.", "Wavevectors q are in the reciprocal axes of the conventional cell.", "The vibrations are calculated without spin–orbit coupling, which can shift them with such heavy atoms.", "The remaining notes are on the crystal's structure and ground state.", "The gap of an oxide of Zn, Cd, In or tetravalent Sn in r²SCAN is often half the real one."], "structure": {"cell": {"a": 6.73, "c": 18.758}, "sites": [["K", "9d", 0.5, 0, 0.5], ["Tl", "9e", 0.5, 0, 0], ["Sn", "3a", 0, 0, 0], ["O", "6c", 0, 0, 0.2702], ["O", "18h", 0.1523, 0.8477, 0.0604]], "relaxed_in": "r²SCAN", "starting_structure": "a calculated one from the Alexandria database"}, "values": {"has_imaginary_modes": false, "highest_frequency_cm-1": 530, "optical_frequencies_at_gamma_cm-1": [59, 59, 64, 93, 102, 102, 106, 106, 107, 142, 142, 149, 149, 154, 193, 203, 209, 209, 227, 252, 252, 263, 263, 305, 305, 328, 331, 331, 356, 357, 381, 381, 391, 391, 397, 448, 449, 463, 463, 467, 467, 530], "frequencies_at_zone_boundary_cm-1": {"q = (0, 0, 3/2)": [35, 35, 52, 72, 73, 73, 92, 92, 93, 103, 103, 127, 142, 142, 159, 159, 165, 187, 199, 199, 203, 227, 250, 250, 263, 263, 305, 305, 327, 341, 341, 357, 370, 384, 384, 398, 398, 437, 454, 457, 457, 466, 466, 487, 528], "q = (0, 1/2, 1)": [49, 59, 64, 68, 71, 85, 104, 111, 114, 116, 116, 128, 131, 146, 146, 160, 160, 174, 178, 185, 185, 243, 249, 287, 291, 292, 322, 332, 345, 348, 354, 367, 376, 378, 402, 414, 425, 433, 445, 448, 455, 456, 461, 485, 527], "q = (1/2, 0, 1/2)": [49, 54, 57, 60, 71, 89, 95, 111, 115, 122, 123, 127, 127, 139, 143, 153, 165, 172, 175, 190, 193, 242, 248, 289, 292, 292, 310, 327, 336, 345, 351, 365, 369, 387, 404, 407, 420, 437, 438, 442, 458, 459, 462, 505, 528]}, "dispersion_cm-1": {"(ζ, 0, 0)": {"ζ = 0": [0, 0, 0, 59, 59, 64, 93, 102, 102, 106, 107, 107, 142, 143, 149, 149, 154, 193, 203, 209, 217, 227, 252, 252, 263, 263, 305, 328, 330, 331, 356, 357, 381, 381, 388, 391, 397, 448, 449, 449, 463, 463, 467, 506, 530], "ζ = 3/4*": [46, 55, 62, 64, 65, 77, 93, 99, 108, 109, 115, 115, 137, 143, 151, 153, 166, 179, 192, 196, 196, 240, 252, 268, 269, 282, 310, 319, 329, 355, 359, 360, 375, 379, 382, 401, 416, 431, 450, 453, 460, 462, 463, 490, 528], "ζ = 3/2": [49, 59, 64, 68, 71, 85, 104, 111, 114, 116, 116, 128, 131, 146, 146, 160, 160, 174, 178, 185, 185, 243, 249, 287, 291, 292, 322, 332, 345, 348, 354, 367, 376, 378, 402, 414, 425, 433, 445, 448, 455, 456, 461, 485, 527]}, "(ζ, ζ, 0)": {"ζ = 0": [0, 0, 0, 59, 59, 64, 93, 102, 102, 106, 107, 107, 142, 143, 149, 149, 154, 193, 203, 209, 217, 227, 252, 252, 263, 263, 305, 328, 330, 331, 356, 357, 381, 381, 388, 391, 397, 448, 449, 449, 463, 463, 467, 506, 530], "ζ = 1/3*": [51, 56, 60, 80, 88, 89, 100, 103, 106, 122, 123, 128, 131, 133, 148, 158, 163, 170, 176, 184, 189, 269, 278, 278, 293, 293, 301, 314, 317, 354, 358, 360, 389, 391, 409, 412, 414, 434, 435, 439, 457, 458, 477, 488, 527], "ζ = 1/2": [49, 59, 64, 68, 71, 85, 104, 111, 114, 116, 116, 128, 131, 146, 146, 160, 160, 174, 178, 185, 185, 243, 249, 287, 291, 292, 322, 332, 345, 348, 354, 367, 376, 378, 402, 414, 425, 433, 445, 448, 455, 456, 461, 485, 527]}, "(0, 0, ζ)": {"ζ = 0": [0, 0, 0, 59, 59, 64, 93, 102, 102, 106, 106, 107, 142, 142, 149, 149, 154, 200, 209, 209, 225, 227, 252, 252, 263, 263, 305, 305, 328, 331, 331, 357, 366, 381, 381, 391, 391, 434, 449, 463, 463, 467, 467, 489, 530], "ζ = 3/4*": [25, 25, 51, 58, 65, 65, 93, 99, 99, 103, 103, 116, 144, 144, 152, 152, 158, 195, 205, 205, 215, 227, 251, 251, 263, 263, 305, 305, 328, 336, 336, 357, 368, 382, 382, 394, 394, 436, 451, 461, 461, 466, 466, 488, 529], "ζ = 3/2": [35, 35, 52, 72, 73, 73, 92, 92, 93, 103, 103, 127, 142, 142, 159, 159, 165, 187, 199, 199, 203, 227, 250, 250, 263, 263, 305, 305, 327, 341, 341, 357, 370, 384, 384, 398, 398, 437, 454, 457, 457, 466, 466, 487, 528]}}, "density_of_states": {"bin_width_cm-1": 40, "percent_of_modes": [1, 10, 12, 13, 10, 1, 7, 7, 8, 8, 8, 11, 2, 2]}, "mean_frequency_cm-1": 258, "mean_frequency_by_element_cm-1": {"K": 140, "Tl": 109, "Sn": 194, "O": 366}, "debye_temperature_of_the_mean_frequency_K": 495, "widest_gap_cm-1": 21, "branch_groups": [{"branches": 26, "range_cm-1": [0, 295], "kinetic_energy_percent": {"K": 34, "Tl": 33, "O": 23}}, {"branches": 18, "range_cm-1": [301, 506], "kinetic_energy_percent": {"O": 95}}, {"branches": 1, "range_cm-1": [527, 530], "kinetic_energy_percent": {"O": 99}}], "zero_point_energy_meV_per_atom": 48.0, "vibrational_free_energy_meV_per_atom": {"50 K": 48, "100 K": 45, "200 K": 30, "298 K": 7, "600 K": -103, "1000 K": -307}, "vibrational_entropy_J_per_K_mol_atoms": {"50 K": 2.8, "100 K": 8.3, "200 K": 18.6, "298 K": 26.5, "600 K": 42.6, "1000 K": 55.0}, "isochoric_heat_capacity_J_per_K_mol_atoms": {"50 K": 5.2, "100 K": 11.1, "200 K": 18.3, "298 K": 21.4, "600 K": 23.9, "1000 K": 24.6}, "isochoric_specific_heat_at_298_K_J_per_g_K": 0.328, "mean_on_site_force_constant_N_per_m": {"K": 50, "Tl": 202, "Sn": 360, "O": 135}, "rms_displacement_along_one_axis_at_298_K_Å": {"K": 0.123, "Tl": 0.083, "Sn": 0.072, "O": 0.09}, "rms_displacement_along_one_axis_at_0_K_Å": {"K": 0.059, "Tl": 0.032, "Sn": 0.032, "O": 0.058}, "rms_displacement_by_axis_at_298_K_Å": {"K": {"c": 0.1, "perpendicular to c": 0.133}, "Tl": {"c": 0.103, "perpendicular to c": 0.071}, "Sn": {"c": 0.081, "perpendicular to c": 0.067}, "O": {"c": 0.094, "perpendicular to c": 0.089}}}, "ground_state": {"method": "r²SCAN", "program": "dft", "energy_above_hull_meV_per_atom": 1, "magnetic_order": "none"}, "notes_on_the_results": {"notes": ["The optical frequencies at Γ are without the shift of the longitudinal modes, which takes none above the highest.", "The zone's boundary is listed only where a wave doubles the cell. The softest mode there has 78% of its kinetic energy on Tl, 12% on Sn and 11% on O, and moves the atoms mostly perpendicular to c. Tl moves furthest."]}, "run_times": {"this_property": ["r²SCAN single point (15 atoms, 128 k-points): 27 s on 4 vCPUs (Intel Xeon).", "r²SCAN single point, 49 runs: from 12 s (15 atoms, 128 k-points) to 59 s (30 atoms, 64 k-points) on 16 vCPUs, summing to 23 min.", "r²SCAN DFPT permittivity and Born charges with their ground state (15 atoms, 4×4×4 k-mesh, further k-points of its own for the field's response): 54 s on 16 vCPUs (Intel Xeon).", "phonopy, phonon spectrum and thermal properties from given force constants (15 atoms): 11 s on 4 vCPUs (Intel Xeon).", "phonopy, phonon density of states from given force constants (15 atoms): 5 s on 4 vCPUs (Intel Xeon).", "phonopy, phonon dispersion from given force constants (15 atoms): 1 s on 4 vCPUs (Intel Xeon).", "Together these used 6.3 vCPU-hours."]}}